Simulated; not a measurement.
{"title": "Bi in place of Sb, by its depth in InSb(110)", "sort": "surface segregation", "process": "epitaxy on InSb from the vapour, or its doping, pretreatment or contamination", "equation": "Bi (deep) + Sb (shallow) → Bi (shallow) + Sb (deep)", "surface": "InSb(110): unreconstructed, and the face of cleavage rather than the usual one of growth. It is clean.", "series": [{"series": "surface segregation, as the crystal changes (dopant: Bi; its sublattice: anion sites; face: (110); cover: none)", "what_changes": "the crystal", "here": "InSb"}, {"series": "surface segregation, as the dopant changes (its sublattice: anion sites; crystal: InSb; face: (110); cover: none)", "what_changes": "the dopant", "here": "Bi"}], "method": {"slab": "The slab has 9 atomic layers, and was built at the bulk's r²SCAN+rVV10 lattice constants. Its lowest layer is held, as is the underside's ending of H. The top's reconstruction and cover were chosen, and weren't tested against others. The dopant was relaxed from the lattice's sites. No other form, such as an interstitial, was searched for. For this record DFT relaxed all but the 24 held atoms of the slab's 120 (BiIn₅₄Sb₅₃H₁₂), in a periodic cell of 13.83 by 13.04 Å at 90° (1.80 nm²) that is 32.5 Å high.", "dft": "Plane-wave PAW DFT in our DFT code, with a cutoff of 510 eV (around which the plane waves fade out), a 2×2 mesh of k-points shifted from Γ by 0.5 and 0.5 of a step, Gaussian smearing of 0.02 eV and a dipole correction. Structures were converged on r²SCAN+rVV10's own forces, to 0.03 eV/Å unless a doubt says otherwise, by our optimiser, in which a learned potential only chooses the next point. Each energy is then a single point with a search for lower electronic states, magnetic ones included. The values in HSE06-D3(BJ), rev-vdW-DF2, RPBE and ωB97M-V are such single points on r²SCAN+rVV10's structures, and not those methods' own minima or saddles. RPBE has no dispersion term, so can put a state that dispersion binds, as it does a large adsorbed molecule, far too high.", "search": "Each slab was relaxed by DFT from the built lattice, with no search for rebuilt forms, so a lower form may exist."}, "known_errors": ["This sort of step missed our check against measurements. Against 6 measured segregation enthalpies on Si(001) and Ge(001), r²SCAN+rVV10 was off by 0.29 eV on average (53% of their mean size), and too low in 4. On the same structures the error was 0.30 eV (53%) in HSE06-D3(BJ), 0.26 eV (47%) in rev-vdW-DF2, 0.28 eV (51%) in RPBE. Of 9 differences over 0.3 eV between those cases, r²SCAN+rVV10 had the right sign in 8, and was off by 0.39 eV (72%) on average. The references are all one laboratory's, from growth that may not have reached equilibrium, and no compound was checked.", "On our structures, mostly of non-metals, VASP's single points repeated 133 of r²SCAN+rVV10's barriers to 0.008 eV on average (1% of their mean size), and 159 reaction energies to 0.012 eV (1%). A finer k-mesh moved such values by under 0.01 eV on average (under 1%), and by 0.17 eV at most.", "Segregation energies can depend more on the k-mesh than that average, where the dopant gives a carrier. A dopant can also give its carrier to the surface's own states, and its energy then needn't have levelled off by the deep reference's layer.", "Energies are electronic ones, extrapolated to no smearing, with no zero-point, thermal or entropy terms and no spin–orbit coupling. They hold for this slab and coverage, and the slab's size wasn't varied for this case."], "values": [{"quantity": "segregation energy to the top atomic layer", "definition": "The neutral slab's energy with the Bi atom there, less that with it in the sixth atomic layer, so it's negative where the shallower site is favoured. There is one Bi atom to 180 Å² of the face, so neither state is the dilute bulk's.", "eV": {"r²SCAN+rVV10": -0.26, "HSE06-D3(BJ)": -0.27, "rev-vdW-DF2": -0.25, "RPBE": -0.27, "ωB97M-V": -0.3}, "agreement": "The slab's 4 methods with dispersion agree on the sign, and span 0.05 eV, or 19% of r²SCAN+rVV10's value. RPBE, without dispersion, has the same sign as r²SCAN+rVV10."}, {"quantity": "segregation energy to the second atomic layer", "definition": "As for the value before, at this site.", "eV": {"r²SCAN+rVV10": -0.02, "HSE06-D3(BJ)": -0.01, "rev-vdW-DF2": -0.03, "RPBE": -0.03, "ωB97M-V": -0.01}, "agreement": "The slab's 4 methods with dispersion agree on the sign, and span 0.02 eV."}, {"quantity": "segregation energy to the third atomic layer", "definition": "As for the value before, at this site.", "eV": {"r²SCAN+rVV10": -0.03, "HSE06-D3(BJ)": -0.02, "rev-vdW-DF2": -0.03, "RPBE": -0.04, "ωB97M-V": -0.03}, "agreement": "The slab's 4 methods with dispersion agree on the sign, and span 0.01 eV."}, {"quantity": "segregation energy to the fourth atomic layer", "definition": "As for the value before, at this site.", "eV": {"r²SCAN+rVV10": 0.0, "HSE06-D3(BJ)": 0.0, "rev-vdW-DF2": -0.01, "RPBE": -0.01, "ωB97M-V": 0.0}, "agreement": "The slab's 4 methods with dispersion span 0.01 eV."}], "states": {"about": "All of these are r²SCAN+rVV10's, unless a key names another method. An atom's number is its place in the cell, and a bonded neighbour is any atom within about 1.3 times the sum of the covalent radii, which at a saddle can be a mere contact. A slab's gap and edges are those of the whole thin slab at its k-points, surface states and underside included, so they aren't the material's own. Those points omit Γ, so they can overstate even the slab's gap, and serve only to compare states. The dipole is the whole cell's, and is positive where its positive end is on top.", "each": [{"state": "Bi in the top atomic layer", "formula": "BiIn₅₄Sb₅₃H₁₂", "forms_relaxed_by_dft": 1, "bonded_neighbours_Å": {"Bi4": "In7 2.88, In8 2.88, In16 2.92"}, "bader_charges_e": {"Bi4": -0.29}, "gap_eV": {"r²SCAN+rVV10": 1.29, "HSE06-D3(BJ)": 1.59}, "band_edges_from_the_vacuum_eV": {"r²SCAN+rVV10": {"highest_filled": -4.86, "lowest_empty": -3.57}, "HSE06-D3(BJ)": {"highest_filled": -4.97, "lowest_empty": -3.38}}, "dipole_e_Å": 0.29, "positions_Å": "Bi4 2.30 4.52 26.28; In7 -0.02 5.94 25.33; In8 4.63 5.94 25.33; In16 2.30 3.20 23.68"}, {"state": "Bi in the second atomic layer", "formula": "BiIn₅₄Sb₅₃H₁₂", "forms_relaxed_by_dft": 1, "bonded_neighbours_Å": {"Bi20": "In8 2.87, In23 2.90, In22 2.90, In32 2.90"}, "bader_charges_e": {"Bi20": -0.44}, "gap_eV": {"r²SCAN+rVV10": 1.24, "HSE06-D3(BJ)": 1.54}, "band_edges_from_the_vacuum_eV": {"r²SCAN+rVV10": {"highest_filled": -4.9, "lowest_empty": -3.66}, "HSE06-D3(BJ)": {"highest_filled": -5.01, "lowest_empty": -3.48}}, "dipole_e_Å": 0.24, "positions_Å": "In8 4.61 5.86 25.38; Bi20 4.61 8.07 23.55; In22 2.26 9.76 23.69; In23 6.97 9.76 23.69; In32 4.61 6.38 21.20"}, {"state": "Bi in the third atomic layer", "formula": "BiIn₅₄Sb₅₃H₁₂", "forms_relaxed_by_dft": 1, "bonded_neighbours_Å": {"Bi28": "In40 2.89, In32 2.89, In31 2.89, In16 2.92"}, "bader_charges_e": {"Bi28": -0.45}, "gap_eV": {"r²SCAN+rVV10": 1.28, "HSE06-D3(BJ)": 1.58}, "band_edges_from_the_vacuum_eV": {"r²SCAN+rVV10": {"highest_filled": -4.9, "lowest_empty": -3.62}, "HSE06-D3(BJ)": {"highest_filled": -5.01, "lowest_empty": -3.43}}, "dipole_e_Å": 0.24, "positions_Å": "In16 2.30 3.14 23.77; Bi28 2.30 4.74 21.32; In31 -0.04 6.43 21.22; In32 4.65 6.43 21.22; In40 2.31 3.12 18.93"}, {"state": "Bi in the fourth atomic layer", "formula": "BiIn₅₄Sb₅₃H₁₂", "forms_relaxed_by_dft": 1, "bonded_neighbours_Å": {"Bi44": "In32 2.87, In56 2.88, In46 2.88, In47 2.88"}, "bader_charges_e": {"Bi44": -0.44}, "gap_eV": {"r²SCAN+rVV10": 1.27, "HSE06-D3(BJ)": 1.57}, "band_edges_from_the_vacuum_eV": {"r²SCAN+rVV10": {"highest_filled": -4.9, "lowest_empty": -3.63}, "HSE06-D3(BJ)": {"highest_filled": -5.01, "lowest_empty": -3.44}}, "dipole_e_Å": 0.23, "positions_Å": "In32 4.61 6.37 21.27; Bi44 4.61 8.04 18.93; In46 2.26 9.71 18.97; In47 6.96 9.71 18.97; In56 4.61 6.36 16.59"}, {"state": "Bi in the sixth atomic layer", "formula": "BiIn₅₄Sb₅₃H₁₂", "forms_relaxed_by_dft": 1, "bonded_neighbours_Å": {"Bi68": "In80 2.87, In56 2.88, In71 2.88, In70 2.88"}, "bader_charges_e": {"Bi68": -0.44}, "gap_eV": {"r²SCAN+rVV10": 1.28, "HSE06-D3(BJ)": 1.58}, "band_edges_from_the_vacuum_eV": {"r²SCAN+rVV10": {"highest_filled": -4.9, "lowest_empty": -3.62}, "HSE06-D3(BJ)": {"highest_filled": -5.01, "lowest_empty": -3.43}}, "dipole_e_Å": 0.24, "positions_Å": "In56 4.61 6.36 16.69; Bi68 4.61 8.04 14.36; In70 2.26 9.71 14.32; In71 6.96 9.71 14.32; In80 4.61 6.37 12.02"}]}, "run_times": ["r²SCAN+rVV10 relaxation in our DFT code, with the learned potential PET-MAD choosing the steps, 5 runs (120 atoms): 209 to 643 s each on 16 vCPUs (AMD EPYC, Intel Xeon).", "r²SCAN+rVV10 single point in our DFT code, with a search for lower electronic states, 5 runs (120 atoms): 301 to 770 s each on 16 vCPUs (AMD EPYC, Intel Xeon).", "rev-vdW-DF2 single point in our DFT code, with a search for lower electronic states, 5 runs (120 atoms): 211 to 732 s each on 16 vCPUs (AMD EPYC, Intel Xeon).", "RPBE single point in our DFT code, with a search for lower electronic states, 5 runs (120 atoms): 183 to 647 s each on 16 vCPUs (AMD EPYC, Intel Xeon).", "HSE06-D3(BJ) single point in our DFT code, with a search for lower electronic states, 5 runs (120 atoms): 47 to 50 s each on one H100.", "ωB97M-V single point in our DFT code, with a search for lower electronic states, 5 runs (120 atoms): 165 to 169 s each on one H100."]}